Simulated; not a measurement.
{"formula": "CsKMnCl4", "space_group": "P2_1/m", "property": "relaxed structure and formation energy", "method": {"name": "r²SCAN+U+rVV10 (U = 1.7 eV on Mn)", "program": "dft", "known_error": "On oxides and halides with a U in our tests, it missed measured formation enthalpies by 0.03 eV per atom and volumes by 2% on average. Its competing phases and elements may have used any of our builds. Put on one zero, their energies agreed within 0.13 meV per atom in nine of ten, but about one magnetic run in fifty ended in another state."}, "notes": ["A learned potential took the relaxation's first steps, and DFT finished it. No distortion of lower symmetry was looked for, except any that an order of spins or orbitals brings, so the crystal may be unstable against one.", "The hull is built from a list of measured and predicted phases of these elements, in the same method. Most of those were relaxed by a learned potential and then loosely by DFT, which in a few left the potential's cell as it was.", "The energies of the metals with a U, and of O₂, F₂ and Cl₂, each have a shift that is fitted to measured formation enthalpies.", "A label such as Cl1 counts that element's sites, in the structure's order.", "The formation energy is relative to bcc Cs, bcc K, Mn's fitted energy and Cl₂'s fitted energy.", "Our list of phases has no other structure of this formula, so none was compared.", "In our tests on five chlorides and bromides, the gap in r²SCAN with a U was up to 1.5 eV too narrow.", "r²SCAN+U+rVV10 can choose the wrong magnetic order, or give one to a crystal that really has none."], "caution": "Some of these results are doubtful; see the notes after them.", "structure": {"cell": {"a": 6.453, "b": 7.185, "c": 10.01, "beta": 113.35}, "sites": [["Cs", "2e", 0.1567, 0.25, 0.4061], ["K", "2e", 0.3124, 0.25, 0.9737], ["Mn", "2e", 0.6769, 0.25, 0.7873], ["Cl", "2e", 0.9046, 0.25, 0.6562], ["Cl", "2e", 0.877, 0.25, 0.0427], ["Cl", "4f", 0.5594, 0.4884, 0.2624]], "relaxed_in": "r²SCAN+U+rVV10 (U = 1.7 eV on Mn)", "before_relaxation": {"source": "a calculated one from the Alexandria database", "space_group": "P2_1/m", "cell": {"a": 7.384, "b": 7.376, "c": 9.451, "beta": 108.31}, "sites": [["Cs", "2e", 0.2211, 0.25, 0.4311], ["K", "2e", 0.281, 0.25, 0.9499], ["Mn", "2e", 0.725, 0.25, 0.8147], ["Cl", "2e", 0.9139, 0.25, 0.6542], ["Cl", "2e", 0.9163, 0.25, 0.0645], ["Cl", "4f", 0.4888, 0.504, 0.2347]]}}, "values": {"formation_energy_eV_per_atom": -2.0, "energy_above_hull_meV_per_atom": 53, "band_gap_eV": 4.6, "gap_is_direct": true, "least_direct_gap_eV": 4.6, "density_g_per_cm3": 2.87, "volume_Å3_per_atom": 30.44, "magnetic_order": "antiferromagnetic", "kind_of_order_is_decided_in_this_method": true, "net_moment_μB_per_formula_unit": 0.0, "dimensions_of_bonding": 3, "is_polar": false, "nearest_neighbours_Å": {"Mn–Cl": 2.33, "K–Cl": 3.15, "Cs–Cl": 3.36}, "neighbours": {"Cs": "10 Cl at 3.36 to 3.93 Å [1 more Cl at 4.47 Å]", "K": "9 Cl at 3.15 to 3.78 Å and 2 Mn at 3.53 and 3.77 Å", "Mn": "4 Cl (1 at 2.33, 2 at 2.35 and 1 at 2.36 Å) [MnCl₄ tetrahedron, angles 105 to 114°]", "Cl1": "1 Mn at 2.33 Å, 1 K at 3.22 Å and 3 Cs (1 at 3.49 and 2 at 3.64 Å)", "Cl2": "1 Mn at 2.36 Å, 4 K (1 at 3.15, 1 at 3.43 and 2 at 3.78 Å) and 1 Cs at 3.36 Å", "Cl3": "1 Mn at 2.35 Å, 2 K at 3.19 and 3.37 Å and 3 Cs (1 at 3.62, 1 at 3.84 and 1 at 3.93 Å)"}, "shortest_distances_of_other_pairs_Å": {"Cs–Mn": 3.96}, "lowest_mixture_of_other_formulas": [{"formula": "CsMnCl3", "space_group": "R-3m", "share_of_atoms": 0.714, "formation_energy_eV_per_atom": -1.982, "structure_is_from": "the Materials Project"}, {"formula": "KCl", "space_group": "Fm-3m", "share_of_atoms": 0.286, "formation_energy_eV_per_atom": -2.232, "structure_is_from": "the Materials Project"}], "energy_above_that_mixture_meV_per_atom": 53}, "notes_on_the_results": {"notes": ["The lowest orders that were compared lie within 1 meV per magnetic atom of each other, so in this method the crystal would order only below about 10 K, if at all, unless other pairs of spins couple more strongly.", "The crystal's relaxation moved far from the starting structure.", "Occupations of the d shells' natural orbitals, out of 1 for each spin, with U = 1.7 eV on Mn: Mn, majority 1.00 × 2, 0.99 × 3 and minority 0.08 × 3, 0.04 × 2.", "The band gap is direct, at Γ."]}, "run_times": {"relaxation_and_ground_state": ["The learned potential PET-OMat, first guess at the structure, which DFT may not use (14 atoms): 10 s on 4 vCPUs (AMD EPYC).", "r²SCAN+U+rVV10 single point, 5 runs (14 atoms, 24 k-points, spin-polarised): from 12 s to 17 s (both of those: light settings) on 4 vCPUs (AMD EPYC), summing to 70 s.", "r²SCAN+U+rVV10 single point, 17 runs (spin-polarised): from 6 s (28 atoms, 12 k-points, light settings) to 42 s (14 atoms, 90 k-points) on 16 vCPUs, summing to 4.7 min.", "r²SCAN+U+rVV10 relaxation, 2 runs (14 atoms, 24 k-points, spin-polarised): 14 s (2 steps) and 34 s (10 steps) on 16 vCPUs (Intel Xeon).", "r²SCAN+U+rVV10 single point with band energies, 2 runs (14 atoms, 90 k-points, spin-polarised): 13 s (bands at 11 k-points) and 2.3 min (bands at 78 k-points) on 16 vCPUs.", "Together these used 2.2 vCPU-hours."]}}